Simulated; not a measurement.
{"formula": "CoNiCuAl", "space_group": "F-43m", "property": "magnetocrystalline anisotropy and orbital moments", "method": {"name": "r²SCAN with spin–orbit coupling, in the projected form, by second variation, summed by tetrahedra", "program": "dft", "known_error": "On 20 ferromagnetic metals in our tests, given their measured structures and orders, it had the measured easy direction for 16 and the anisotropy constant within a factor of two for 10, but another order can reverse its sign. r²SCAN has no unique form for spins that can tilt. On 60 random magnets with small cells, in the DFT code but with smearing, older PAW data and coarser k-meshes, the spin–orbit part in its multicollinear form, which we trust less, differed from the projected form's by a median of 21%, and had the other sign for 6. In the projected form, second variation came within 10% of self-consistent runs for 56 of the 58 of those that had both."}, "notes": ["In the calculated order, spins are opposed in half of the Co–Co pairs at 4.02 Å and in all at 5.68 Å. The real crystal's pattern can be another.", "The anisotropy is for 0 K, and includes the dipolar energy. We haven't tested the orbital moments against measurements.", "The remaining notes are on the crystal's structure and ground state.", "r²SCAN puts the magnetic metals Cr, Fe and Co too low in energy beside many of their compounds, so one that has been made can seem unstable, most of all where that element is among its competing phases.", "r²SCAN can give a metal moments that are too large, or that the real one lacks, and can choose the wrong order."], "structure": {"cell": {"a": 5.683}, "sites": [["Co", "4a", 0, 0, 0], ["Ni", "4b", 0.5, 0.5, 0.5], ["Cu", "4c", 0.25, 0.25, 0.25], ["Al", "4d", 0.75, 0.75, 0.75]], "relaxed_in": "r²SCAN", "starting_structure": "a calculated one from the Alexandria database"}, "values": {"anisotropy_constant_MJ_per_m3": 0.057, "anisotropy_energy_meV_per_magnetic_atom": 0.016, "easy_axis": "[1 −1 1]", "direction_is_clear_of_the_k_point_error": true, "orbital_moments_μB": {"spins along [1 −1 1]": {"Co": 0.058, "Ni": -0.002, "Al": -0.002}, "spins along [110]": {"Co": 0.056, "Ni": 0.006, "Al": 0.001}}}, "ground_state": {"method": "r²SCAN", "program": "dft", "energy_above_hull_meV_per_atom": 108, "magnetic_order": "antiferromagnetic"}, "notes_on_the_results": {"notes": ["Spin–orbit coupling is added to the collinear state by second variation. In r²SCAN the spin moments within atomic spheres are Co ±1.45, Ni ±0.05 μB.", "The easy axis is [1 −1 1]. Spins at right angles to it, along [110], cost 0.0162 meV per magnetic atom more, so K = 0.057 MJ/m³, to within about 0.011 from the k-points and how they are summed. The order has less symmetry than the crystal, and this is for the domain whose spins are reversed by the shortest step along [101] and kept by that along [011].", "In meV per magnetic atom, the energy along [110] less that along [1 −1 1] is made of +0.0259 from spin–orbit coupling in second variation with smearing, +0.0008 from removing the smearing and −0.0105 from the dipolar fields between the atoms (without a sample's shape). Half the change in each element's spin–orbit energy is Co +0.0241, Ni +0.0153, Cu −0.0117, Al −0.0006. That splits what two elements cause together equally between them, and would add up to the first part if second order were exact.", "Orbital moments are means over a site's atoms, projected on orthogonalised (Löwdin) atomic orbitals, in second variation, and positive where parallel to the atom's spin.", "The dipolar part is summed over the spin density of the run without spin–orbit coupling. It leaves out each atom's field on itself, taking an atom to be all the points that lie nearest to it. With touching spheres as the atoms, it would be −0.0106 meV per magnetic atom, in place of −0.0105.", "In its projected form, r²SCAN sees the spin density only along the direction that is being tested, so a tilt of the spins away from that direction has no exchange field.", "The finest k-mesh has 4,000 points. The directions' energies are summed on it by tetrahedra, which have no smearing but converge more slowly with the k-mesh. The density, the spin and orbital moments and the elements' shares have a Gaussian smearing of 0.1 eV. The PAW data and the cutoff, of 561 eV, are the defaults of the DFT code."]}, "run_times": {"this_property": ["r²SCAN single point (8 atoms, 500 k-points, spin-polarised): 30 s on 4 vCPUs (Intel Xeon).", "NumPy and SciPy, dipolar sum over the spin density: 4 s on 4 vCPUs (Intel Xeon).", "r²SCAN single point with force-theorem magnetic anisotropy, continued from the converged state (8 atoms, 500 k-points, 4,000-point k-mesh for the non-self-consistent bands, spin-polarised): 8.0 min on 4 vCPUs (Intel Xeon).", "Together these used 34 vCPU-minutes."]}}